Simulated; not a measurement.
{"step": "Ga• + NH₃ → Ga–NH₂ + H", "site": "a dangling bond on Ga, backed by three As", "place": "1.2 Å into the In₀.₅Ga₀.₅As from interface 1, the upper (110) face of In₀.₅Ga₀.₅As under Al₂O₃", "stack": "Al₂O₃ on In₀.₅Ga₀.₅As(110)", "series": ["a molecule that passivates one dangling bond and frees an H atom (at H110, a dangling bond on Ga, backed by three As) in a stack of Al₂O₃ on In₀.₅Ga₀.₅As(110), by the molecule", "the step X• + NH₃ → X–NH₂ + H (X is the site's own atom), at the dangling bonds in a stack of Al₂O₃ on In₀.₅Ga₀.₅As(110)"], "model": "The clean cell has 262 atoms and is 11.8 × 12.5 Å in the plane. It repeats 18 Å of In₀.₅Ga₀.₅As and 12 Å of amorphous Al₂O₃, with no vacuum. The cell is a periodic stack of 18 Å of In₀.₅Ga₀.₅As(110), at its own r²SCAN lattice in the plane, and 12 Å of amorphous Al₂O₃, of about 3.2 g/cm³. The alloy is ordered, with In and Ga in alternate (110) planes, and Ga in the outer ones. The channel's two faces have 8 Ga–O, 4 As–Al, 2 Ga–H and 2 As–H bonds. The film has just enough oxygen to close every shell. The learned potentials NEP89 and PET-MAD melted the film and cooled it over about 110 ps, with restraints that kept the faces' chosen bonds, the layers and a small dipole, and kept it from crystallising. It was chosen from several such quenches for a clean gap and a weak field in the channel, in r²SCAN. r²SCAN made and undid 12 defects in it, to let it settle, and relaxed its atoms and its period. A real interface has many local structures, and this is only one model. Its faces' As was allowed to bond to the film's metal but not to O, which sets a large dipole. Six As and two Ga atoms there are threefold. In HSE06 the film's bands, and probably its defects' levels with them, lie 1.5 eV lower against the channel than on a cation-terminated (001) face, and the barrier for electrons is 1.2 eV in place of 2.8. Measured barriers are nearer the latter.", "method": "Plane-wave PAW DFT in our DFT code, with waves that fade out about a cutoff of 510 eV and end at 561, the one k-point (¼, ¼, ¼) and 0.01 eV of Gaussian smearing. A model of springs sketched routes for this step, with its possible partners and the sides from which they meet. A learned potential followed those, and proposed 4 routes. The meta-GGA r²SCAN took a single point at each one's top, and relaxed the ends of each, with all atoms free in a fixed lattice. It ran a climbing-image nudged elastic band of five inner images on 2 of them, and the one with about the lowest top is given, with a preference for the named bonds and for low ends. The screened hybrid HSE06 then relaxed that route's ends and band again. The values in the double range-separated hybrid HISS and the long-range corrected hybrid LC-ωPBE are single points on HSE06's structures. The values in r²SCAN+rVV10 and the GGA RPBE are single points on r²SCAN's structures. The periodic images of each stage's fitted dipole are removed by this study's own model of layered dielectrics. Every functional's start, top and end were solved with a search for lower electronic states. This is one step at one site of one model, and another mechanism can be lower. The energies have no vibrations, tunnelling or temperature.", "known_errors": "Against 10 measured activation energies of H₂'s reaction with dangling bonds and of the H's loss, with zero-point terms, HSE06 was 0.35 eV off on average (16% of their size). That missed our marks, but beat predicting no change between like cases. The others' mean misses were: HISS 0.36 eV (17%), r²SCAN 0.39 eV (18%). At the Si and Ge of a channel, its barriers counted from H₂ in the gas were on average 0.33 eV too low (21%), and its energies to free an H atom 0.48 eV too high (18%). Some of the measured barriers count from H₂ dissolved in the oxide, which could move that first error by 0.1 eV (6%) either way. Those are all in Si, SiGe, SiC or SiO₂, and no other material's, passivant's or step's energy was checked. In 162 cases drawn at random, a wider search from another seed found a top over 0.1 eV lower in r²SCAN for 11, by up to 1.05 eV (65% of its barrier). In 124 cases, VASP's r²SCAN barrier on the same structures differed by 0.01 eV on average (0.9%). A site alone was relaxed once from the clean stack's structure, with no search for lower forms. ", "notes": ["In HSE06 and r²SCAN the H that is given off ends bonded to As105, and not as a free atom.", "In r²SCAN, r²SCAN+rVV10 and RPBE the end has an electron in the stack's own bands, or on atoms further from the site. Its energy then may depend on this thin cell, so no barrier or reaction energy uses it."], "conventions": "The reaction energy is the end's less the start's. Each is this route's own local minimum, with the reactants or the products side by side, and their lowest form can lie well under it. Atoms keep their numbers in the clean stack, but for added ones and the site's own H, which follow those, and z runs across the layers. Each near atom is given in one periodic image, so a bond may cross the cell's edge. An IAO charge is an atom's charge in our DFT code's intrinsic atomic orbitals.", "bonds_in_HSE06": {"broken": ["N263–H266"], "formed": ["Ga98–O109", "Ga104–O193", "As105–H266", "Al210–N263"]}, "reverse_barrier_eV": {"HSE06": 1.82, "HISS": 1.92, "LC-ωPBE": 1.89}, "agreement_of_the_functionals": {"spread_of_the_barrier": "0.28 eV, or 24% of HSE06's barrier", "all_give_the_reaction_energy_one_sign": true}, "paths": {"HSE06": {"distance_along_it_angstrom": [0.0, 0.94, 1.85, 2.68, 3.52, 4.09, 4.86], "uncorrected_energy_eV": [0.0, 0.1, 1.15, 0.44, -0.44, -0.45, -0.67], "lengths_angstrom": {"Ga98–O109": [2.89, 2.87, 2.85, 2.82, 2.68, 2.37, 2.09], "Ga100–N263": [2.06, 2.07, 1.97, 1.91, 2.01, 2.02, 2.04], "Ga104–O193": [2.6, 2.31, 2.23, 2.22, 2.23, 2.23, 2.19], "As105–H266": [2.58, 2.36, 1.66, 1.51, 1.51, 1.51, 1.51], "Al210–N263": [2.89, 2.88, 2.88, 2.44, 1.98, 1.97, 1.98], "N263–H266": [1.02, 1.03, 1.59, 2.42, 2.8, 2.87, 2.87]}}, "r²SCAN": {"distance_along_it_angstrom": [0.0, 0.68, 1.75, 2.5, 3.37, 4.04, 4.8], "uncorrected_energy_eV": [0.0, 0.04, 1.04, 0.5, -0.49, -0.61, -0.75], "lengths_angstrom": {"Ga98–O109": [2.91, 2.86, 2.86, 2.86, 2.71, 2.23, 2.09], "Ga100–N263": [2.06, 2.08, 1.97, 1.9, 2.01, 2.03, 2.05], "Ga104–O193": [2.53, 2.39, 2.2, 2.19, 2.2, 2.23, 2.17], "As105–H266": [2.58, 2.43, 1.65, 1.51, 1.51, 1.51, 1.51], "Al210–N263": [2.9, 2.87, 2.88, 2.54, 1.99, 1.99, 1.99], "N263–H266": [1.02, 1.03, 1.6, 2.35, 2.78, 2.9, 2.89]}}}, "hydrogen's_vibrations_in_r²SCAN": {"moving_atoms_with_all_others_held": ["H266"], "harmonic_modes_per_cm": {"start": [921, 1192, 3271], "top": ["651i", 896, 1288], "end": [538, 585, 2208]}, "zero_point_energy_to_add_eV": {"barrier": {"H": -0.198, "D": -0.14}, "reverse_barrier": {"H": -0.071, "D": -0.05}, "reaction_energy": {"H": -0.127, "D": -0.09}}}, "electrons_in_HSE06": {"gap of In₀.₅Ga₀.₅As, eV": 0.52, "start": {"iao_charges": {"N263": -0.67, "H264": 0.31, "H265": 0.32, "H266": 0.3, "Ga100": 0.25}, "hirshfeld_spins": {"Ga98": 0.32, "As97": 0.14, "As87": 0.08, "As99": 0.06}, "localised orbitals over the valence edge of In₀.₅Ga₀.₅As": [{"eV": 0.54, "spin": "up", "filling": 1.0, "largest_shares": {"Ga98": 0.29, "As97": 0.14, "As87": 0.09, "As99": 0.06}}]}, "top": {"iao_charges": {"N263": -0.79, "H264": 0.28, "H265": 0.29, "H266": 0.13, "Ga100": 0.28}, "hirshfeld_spins": {"Ga98": 0.31, "As97": 0.14, "As87": 0.08, "As99": 0.06}, "localised orbitals over the valence edge of In₀.₅Ga₀.₅As": [{"eV": 0.6, "spin": "up", "filling": 1.0, "largest_shares": {"Ga98": 0.28, "As97": 0.15, "As87": 0.09, "As99": 0.06}}]}, "end": {"iao_charges": {"N263": -0.81, "H264": 0.3, "H265": 0.29, "H266": 0.0, "Ga100": 0.27}, "hirshfeld_spins": {"Ga104": 0.21, "In91": 0.07, "As103": 0.06, "As105": 0.06}, "localised orbitals over the valence edge of In₀.₅Ga₀.₅As": [{"eV": 0.92, "spin": "up", "filling": 1.0, "largest_shares": {"Ga104": 0.19, "As103": 0.06, "In91": 0.06, "As105": 0.06}}]}}, "ends_in_HSE06": {"start": [{"atom": "N263", "bonds_angstrom": {"H264": 1.016, "H266": 1.019, "H265": 1.021, "Ga100": 2.062}, "bond_angles_degrees": [104.3, 105.3, 110.1, 111.6, 112.3, 112.8]}, {"atom": "H264", "bonds_angstrom": {"N263": 1.016}}, {"atom": "H265", "bonds_angstrom": {"N263": 1.021}}, {"atom": "H266", "bonds_angstrom": {"N263": 1.019}}, {"atom": "Ga100", "bonds_angstrom": {"N263": 2.062, "As89": 2.407, "As99": 2.46, "As102": 2.47}, "bond_angles_degrees": [89.9, 96.4, 103.1, 112.6, 124.1, 125.3]}], "end": [{"atom": "N263", "bonds_angstrom": {"H264": 1.018, "H265": 1.019, "Al210": 1.982, "Ga100": 2.04}, "bond_angles_degrees": [100.7, 103.7, 103.7, 104.5, 108.5, 132.5]}, {"atom": "H264", "bonds_angstrom": {"N263": 1.018}}, {"atom": "H265", "bonds_angstrom": {"N263": 1.019}}, {"atom": "H266", "bonds_angstrom": {"As105": 1.508}}, {"atom": "Ga100", "bonds_angstrom": {"N263": 2.04, "As89": 2.424, "As102": 2.486, "As99": 2.489}, "bond_angles_degrees": [95.9, 98.8, 101.3, 118.5, 119.6, 122.1]}]}, "near_atoms_in_HSE06_angstrom": {"start": {"H266": [-0.79, -0.55, -0.36], "N263": [-1.63, -0.86, 0.12], "As105": [1.53, 0.59, -0.25], "H264": [-1.36, -1.71, 0.61], "H265": [-1.86, -0.11, 0.76], "O217": [-0.12, -0.53, 2.6], "In94": [0.08, 0.69, -2.52], "Ga106": [2.63, -1.63, -0.68], "Ga100": [-3.16, -1.27, -1.2], "O262": [1.7, -2.12, 2.1], "Al125": [-0.11, 1.06, 3.26], "Al210": [-1.52, -1.49, 2.94], "O109": [-2.71, 1.51, 1.8], "Al168": [1.72, -0.85, 3.25], "As89": [-1.57, -1.4, -3.0], "O203": [-1.24, -3.01, 2.0], "O199": [1.64, 0.92, 3.59], "Ga104": [3.24, 2.46, -0.41], "Al163": [0.7, -3.56, 2.04], "As108": [1.25, -3.81, -0.45], "O244": [-3.17, -0.99, 2.62], "O193": [4.1, 0.94, 1.51], "Ga98": [-3.32, 2.89, -0.67], "As99": [-4.53, 0.7, -0.66], "Al153": [-4.22, 0.55, 1.79], "Al240": [-2.29, 3.04, 2.5], "Al204": [-2.52, -4.24, 2.0], "As102": [-4.58, -3.16, -0.46], "Ga78": [-3.13, -1.54, -4.89]}, "top, those over 0.1 Å from the start": {"H266": [0.0, 0.0, 0.0], "N263": [-1.44, -0.67, 0.07], "As105": [1.51, 0.41, -0.55], "H264": [-1.03, -1.48, 0.51], "H265": [-1.73, 0.0, 0.78], "In94": [-0.04, 0.54, -2.69], "Ga106": [2.62, -1.81, -0.75], "Ga100": [-2.96, -1.2, -1.05], "Al210": [-1.54, -1.44, 2.84], "As89": [-1.61, -1.54, -3.01], "Ga104": [3.34, 2.36, -0.24], "As108": [1.25, -3.93, -0.43], "O193": [4.08, 1.03, 1.4]}, "end, those over 0.1 Å from the start": {"H266": [0.83, 0.32, 0.54], "N263": [-1.75, -0.95, 0.41], "As105": [1.68, 0.38, -0.7], "H264": [-0.89, -1.29, -0.02], "H265": [-1.71, 0.06, 0.25], "O217": [0.0, -0.35, 2.48], "In94": [-0.19, 0.47, -2.58], "Ga106": [2.65, -1.89, -0.76], "Ga100": [-3.2, -1.5, -0.9], "Al125": [0.02, 1.18, 3.25], "Al210": [-1.49, -1.28, 2.35], "O109": [-2.93, 1.95, 1.32], "As89": [-1.76, -1.63, -2.84], "O203": [-1.15, -3.01, 1.94], "O199": [1.75, 1.0, 3.55], "Ga104": [3.45, 2.38, -0.12], "As108": [1.27, -3.97, -0.43], "O244": [-3.19, -0.67, 2.64], "O193": [4.14, 1.04, 1.49], "Ga98": [-3.53, 2.61, -0.57], "As99": [-4.7, 0.47, -0.66], "Al153": [-4.24, 0.64, 1.73], "Al240": [-2.3, 3.16, 2.43], "Al204": [-2.47, -4.15, 2.03], "As102": [-4.78, -3.37, -0.42], "Ga78": [-3.2, -1.67, -4.82]}}, "other_routes_in_r²SCAN": ["Its top lies 0.04 eV under the given one's."], "run_times": ["r²SCAN relaxation in our DFT code (262 atoms): 150 s on 16 vCPUs (AMD EPYC).", "r²SCAN single point with a search for lower states in our DFT code, 5 runs (261 to 265 atoms): 126 to 471 s each on 32 vCPUs (AMD EPYC, Intel Xeon).", "sketches of the reaction's routes from a model of springs: 4 s on 2 vCPUs (AMD EPYC).", "searches for saddles and their ends with a learned potential, and not DFT (265 atoms): 51 s on one shared H100.", "r²SCAN single point in our DFT code, 4 runs (265 atoms): 76 to 571 s each on 32 vCPUs (AMD EPYC, Intel Xeon).", "r²SCAN relaxation of a reaction's end in our DFT code, 9 runs (261 to 265 atoms): 229 to 467 s each on 32 vCPUs (AMD EPYC, Intel Xeon).", "r²SCAN elastic band in our DFT code, 2 runs (265 atoms): 2,427 to 3,827 s each on 32 vCPUs (AMD EPYC).", "HSE06 relaxation in our DFT code (262 atoms): 30 s on one H200.", "HSE06 single point with a search for lower states in our DFT code (262 atoms): 59 s on one H200.", "HSE06 relaxation of a reaction's end in our DFT code, 2 runs (265 atoms): 703 to 898 s each on 32 vCPUs (AMD EPYC, Intel Xeon).", "HSE06 elastic band in our DFT code (265 atoms): 417 s on one H100.", "HSE06 single point with a search for lower states in our DFT code, 4 runs (261 to 265 atoms): 56 to 62 s each on one H100.", "HSE06 relaxation of a reaction's end in our DFT code (261 atoms): 37 s on one H100.", "HISS single point with a search for lower states in our DFT code, 5 runs (261 to 265 atoms): 71 to 85 s each on one H100.", "RPBE single point with a search for lower states in our DFT code, 5 runs (261 to 265 atoms): 169 to 450 s each on 32 vCPUs (AMD EPYC, Intel Xeon).", "r²SCAN+rVV10 single point with a search for lower states in our DFT code, 5 runs (261 to 265 atoms): 242 to 371 s each on 32 vCPUs (AMD EPYC, AMD EPYC 9755, Intel Xeon).", "LC-ωPBE single point with a search for lower states in our DFT code, 5 runs (261 to 265 atoms): 123 to 181 s each on one H100.", "r²SCAN displacements of hydrogen in our DFT code, 3 runs (265 atoms): 350 to 563 s each on 32 vCPUs (AMD EPYC, AMD EPYC 9755)."]}